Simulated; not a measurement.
{"formula": "Ca3Zn2Si3", "space_group": "Cmcm", "property": "relaxed structure and formation energy", "method": {"name": "r²SCAN", "program": "dft", "known_error": "On alloys and other crystals with few anions or none in our tests, it missed measured formation enthalpies by 0.05 eV per atom and volumes by 1.5% on average. Its competing phases and elements may have used any of our builds. Put on one zero, their energies agreed within 0.13 meV per atom in nine of ten, but about one magnetic run in fifty ended in another state."}, "notes": ["A learned potential took the relaxation's first steps, and DFT finished it. No distortion of lower symmetry was looked for, except any that an order of spins or orbitals brings, so the crystal may be unstable against one.", "The hull is built from a list of measured and predicted phases of these elements, in the same method. Most of those were relaxed by a learned potential and then loosely by DFT, which in a few left the potential's cell as it was.", "The states at the Fermi level are averaged over about 0.1 eV.", "A label such as Ca1 counts that element's sites, in the structure's order.", "The formation energy is relative to fcc Ca, hcp Zn and diamond Si.", "Our list of phases has no other structure of this formula, so none was compared."], "structure": {"cell": {"a": 4.206, "b": 11.003, "c": 15.079}, "sites": [["Ca", "4c", 0, 0.0611, 0.25], ["Ca", "8f", 0, 0.3548, 0.0992], ["Zn", "8f", 0, 0.3558, 0.617], ["Si", "4c", 0, 0.7757, 0.25], ["Si", "8f", 0, 0.0766, 0.0537]], "relaxed_in": "r²SCAN", "before_relaxation": {"source": "a calculated one from the Alexandria database", "space_group": "Cmcm", "cell": {"a": 4.252, "b": 11.01, "c": 15.057}, "sites": [["Ca", "4c", 0, 0.0663, 0.25], ["Ca", "8f", 0, 0.3584, 0.1004], ["Zn", "8f", 0, 0.3515, 0.6158], ["Si", "4c", 0, 0.7822, 0.25], ["Si", "8f", 0, 0.079, 0.0524]]}}, "values": {"formation_energy_eV_per_atom": -0.481, "energy_above_hull_meV_per_atom": 69, "cohesive_energy_eV_per_atom": 3.38, "band_gap_eV": 0.0, "states_at_fermi_level_per_eV_per_atom": 0.32, "unenhanced_sommerfeld_coefficient_mJ_per_K2_per_mol_of_atoms": 0.76, "density_g_per_cm3": 3.19, "volume_Å3_per_atom": 21.81, "magnetic_order": "none", "dimensions_of_bonding": 3, "is_polar": false, "nearest_neighbours_Å": {"Si–Si": 2.34, "Zn–Si": 2.43, "Ca–Si": 2.96}, "neighbours": {"Ca1": "5 Si (2 at 2.96, 1 at 3.14 and 2 at 3.16 Å), 4 Zn at 3.05 Å and 6 Ca (4 at 3.84 and 2 at 3.95 Å)", "Ca2": "7 Si at 3.14 to 3.29 Å, 4 Zn (2 at 3.14, 1 at 3.20 and 1 at 3.26 Å) and 3 Ca (2 at 3.84 and 1 at 3.95 Å)", "Zn": "3 Si (2 at 2.43 and 1 at 2.47 Å) and 6 Ca at 3.05 to 3.26 Å", "Si1": "2 Zn at 2.47 Å (108° apart) and 7 Ca (1 at 3.14, 2 at 3.16 and 4 at 3.22 Å)", "Si2": "1 Si at 2.34 Å, 2 Zn at 2.43 Å and 6 Ca at 2.96 to 3.29 Å"}, "lowest_mixture_of_other_formulas": [{"formula": "CaZnSi", "space_group": "P6_3/mmc", "share_of_atoms": 0.75, "formation_energy_eV_per_atom": -0.53, "structure_is_from": "the Materials Project"}, {"formula": "CaSi", "space_group": "Cmcm", "share_of_atoms": 0.25, "formation_energy_eV_per_atom": -0.609, "structure_is_from": "the Materials Project"}], "energy_above_that_mixture_meV_per_atom": 69}, "notes_on_the_results": {"notes": ["No moments survive from a start with parallel spins."]}, "run_times": {"relaxation_and_ground_state": ["The learned potential PET-MAD, first guess at the structure, which DFT may not use (16 atoms): 8 s on 4 vCPUs (AMD EPYC).", "r²SCAN single point, 2 runs (16 atoms): 26 s (120 k-points, light settings) and 45 s (40 k-points, spin-polarised) on 4 vCPUs (Intel Xeon).", "r²SCAN single point, 2 runs (16 atoms): 12 s (288 k-points) and 13 s (120 k-points, spin-polarised, light settings) on 16 vCPUs (Intel Xeon).", "r²SCAN relaxation (16 atoms, 120 k-points, 7 steps): 16 s on 16 vCPUs (Intel Xeon).", "r²SCAN single point with band energies (16 atoms, 180 k-points, bands at 150 k-points): 31 s on 16 vCPUs (Intel Xeon).", "Together these used 24 vCPU-minutes."]}}